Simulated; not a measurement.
{"formula": "In2Sb2O5Cl2", "space_group": "P-1", "property": "relaxed structure and formation energy", "method": {"name": "r²SCAN+rVV10", "program": "dft", "known_error": "On layered crystals in our tests, it missed measured formation enthalpies by 0.08 eV per atom and volumes by 1.9% on average. Its competing phases and elements may have used any of our builds. Put on one zero, their energies agreed within 0.13 meV per atom in nine of ten, but about one magnetic run in fifty ended in another state."}, "notes": ["A learned potential took the relaxation's first steps, and DFT finished it. No distortion of lower symmetry was looked for, except any that an order of spins or orbitals brings, so the crystal may be unstable against one.", "The values with spin–orbit coupling rest on a further run, with no atom moved. All the others leave it out.", "The hull is built from a list of measured and predicted phases of these elements, in the same method. Most of those were relaxed by a learned potential and then loosely by DFT, which in a few left the potential's cell as it was.", "A label such as In1 counts that element's sites, in the structure's order.", "The formation energy is relative to fcc In, rhombohedral Sb, O₂ molecules and Cl₂ molecules.", "Our list of phases has no other structure of this formula, so none was compared.", "The gap in r²SCAN+rVV10 is typically 20 to 30% too narrow, by our tests."], "structure": {"cell": {"a": 6.745, "b": 7.612, "c": 9.24, "alpha": 107.2, "beta": 106.9, "gamma": 101.85}, "sites": [["In", "2i", 0.0827, 0.3017, 0.4738], ["In", "2i", 0.365, 0.7792, 0.3544], ["Sb", "2i", 0.2111, 0.2386, 0.8139], ["Sb", "2i", 0.4273, 0.8403, 0.7758], ["O", "2i", 0.056, 0.7834, 0.3572], ["O", "2i", 0.1691, 0.953, 0.7379], ["O", "2i", 0.1941, 0.6074, 0.6158], ["O", "2i", 0.3376, 0.2681, 0.6507], ["O", "2i", 0.4842, 0.0837, 0.3865], ["Cl", "2i", 0.2574, 0.3942, 0.2871], ["Cl", "2i", 0.2456, 0.7117, 0.0518]], "relaxed_in": "r²SCAN+rVV10", "before_relaxation": {"source": "a guess, made by putting other elements into another crystal's structure, and relaxing or resizing it with learned potentials", "space_group": "P-1", "cell": {"a": 6.76, "b": 7.721, "c": 9.401, "alpha": 107.67, "beta": 104.86, "gamma": 102.05}, "sites": [["In", "2i", 0.0845, 0.3052, 0.477], ["In", "2i", 0.374, 0.7801, 0.3586], ["Sb", "2i", 0.1936, 0.2332, 0.8052], ["Sb", "2i", 0.4111, 0.841, 0.769], ["O", "2i", 0.0635, 0.7804, 0.3591], ["O", "2i", 0.1531, 0.9498, 0.7283], ["O", "2i", 0.1868, 0.608, 0.6145], ["O", "2i", 0.3289, 0.2672, 0.6464], ["O", "2i", 0.4922, 0.0817, 0.3888], ["Cl", "2i", 0.2703, 0.3963, 0.2941], ["Cl", "2i", 0.2704, 0.7113, 0.0643]]}}, "values": {"formation_energy_eV_per_atom": -1.612, "energy_above_hull_meV_per_atom": 1, "cohesive_energy_eV_per_atom": 4.14, "band_gap_eV": 3.57, "gap_is_direct": true, "least_direct_gap_eV": 3.57, "density_g_per_cm3": 5.04, "volume_Å3_per_atom": 18.68, "magnetic_order": "none", "formation_energy_with_spin_orbit_eV_per_atom": -1.605, "band_gap_with_spin_orbit_eV": 3.56, "least_direct_gap_with_spin_orbit_eV": 3.56, "dimensions_of_bonding": 2, "is_polar": false, "nearest_neighbours_Å": {"Sb–O": 1.94, "In–O": 2.1, "In–Cl": 2.53}, "neighbours": {"In1": "5 O (1 at 2.12, 2 at 2.15 and 2 at 2.22 Å) and 1 Cl at 2.53 Å", "In2": "4 O at 2.10 to 2.19 Å and 2 Cl at 2.53 and 2.70 Å [InO₄Cl₂ octahedron, angles 79 to 106°]", "Sb1": "3 O (1 at 1.96, 1 at 1.98 and 1 at 2.01 Å) [SbO₃ trigonal pyramid]", "Sb2": "3 O (1 at 1.94, 1 at 1.96 and 1 at 2.08 Å), 2 Cl at 3.12 and 3.27 Å and 1 In at 3.27 Å [1 more Cl at 3.43 Å]", "O1, O3, O4 and O5": "1 Sb at 1.94 to 1.98 Å and 2 In at 2.10 to 2.22 Å", "O2": "2 Sb at 2.01 and 2.08 Å and 1 In at 2.22 Å", "Cl1": "2 In at 2.53 and 2.70 Å (112° apart) and 1 Sb at 3.12 Å", "Cl2": "1 In at 2.53 Å and 1 Sb at 3.27 Å (In–Cl–Sb 76°)"}, "shortest_distances_of_other_pairs_Å": {"In–Sb": 3.21, "In–In": 3.34, "Sb–Sb": 3.6}, "lowest_mixture_of_other_formulas": [{"formula": "InSb2O4Cl", "space_group": "P4/mmm", "share_of_atoms": 0.727, "formation_energy_eV_per_atom": -1.575, "structure_is_from": "Alexandria"}, {"formula": "InOCl", "space_group": "Pmmn", "share_of_atoms": 0.273, "formation_energy_eV_per_atom": -1.715, "structure_is_from": "the Materials Project"}], "energy_above_that_mixture_meV_per_atom": 1}, "notes_on_the_results": {"notes": ["Through its 5 O and 1 Cl, In1 shares edges with 1 In and 2 Sb, and corners with 3 In (In–O/Cl–In 112 to 131°) and 3 Sb. Through its 4 O and 2 Cl, In2 shares edges with 1 In and 1 Sb, and corners with 3 In (In–O/Cl–In 112 to 131°) and 4 Sb. Through its 3 O, Sb1 shares an edge with 1 In, and corners with 3 In and 1 Sb (Sb–O–Sb 123°). Through its 3 O and 2 Cl, Sb2 shares edges with 2 In, and corners with 4 In and 1 Sb (Sb–O–Sb 123°).", "The strongest bonds, judged by their lengths, form layers, and the shortest contact between those is Sb–Cl at 3.43 Å.", "No moments survive from a start with parallel spins.", "The band gap is direct, at Γ."]}, "run_times": {"relaxation_and_ground_state": ["The learned potential PET-MAD, first guess at the structure, which DFT may not use (22 atoms): 11 s on 4 vCPUs (AMD EPYC).", "r²SCAN+rVV10 single point (22 atoms, 36 k-points, spin-polarised): 17 s on 16 vCPUs (Intel Xeon).", "r²SCAN+rVV10 single point (22 atoms, 18 k-points): 8 s on 4 vCPUs (AMD EPYC).", "r²SCAN+rVV10 relaxation, 2 runs (22 atoms): 14 s (36 k-points, 9 steps) and 15 s (112 k-points, 2 steps) on 16 vCPUs (AMD EPYC).", "r²SCAN+rVV10 single point with band energies, 2 runs (22 atoms, 36 k-points): 17 s (bands at 7 k-points) and 31 s (bands at 104 k-points) on 16 vCPUs (Intel Xeon).", "r²SCAN+rVV10+SOC single point with band energies (22 atoms, 18 k-points, bands at 12 k-points): 18 s on 16 vCPUs (Intel Xeon).", "Together these used 31 vCPU-minutes."]}}